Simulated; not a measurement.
{"formula": "Tl2CaMgBr6", "space_group": "R-3", "property": "spin–orbit splittings at the band edges", "method": {"name": "r²SCAN with spin–orbit coupling", "program": "dft", "known_error": "In our tests on 11 semiconductors with no atom heavier than tellurium, r²SCAN's split-off energies were typically 5% under the measured ones (in Carrier and Wei, arXiv:cond-mat/0403409), while its gaps are usually too narrow, and its spin splittings have had only one test against measurement (Sakano et al., arXiv:1205.3005)."}, "notes": ["The bands, and so the gap, were made self-consistent with spin–orbit coupling, with no atom moved.", "The crystal has an inversion, which with time reversal keeps every level twofold, so no band's spins are split.", "Coordinates of k are in the reciprocal axes of the conventional cell.", "The remaining notes are on the crystal's structure and ground state.", "Without spin–orbit coupling, the gap in r²SCAN+rVV10 of a halide of Tl or Pb is typically about 10% too narrow.", "With spin–orbit coupling a gap in r²SCAN+rVV10 is usually too narrow, so it needn't be nearer the real one than the gap without."], "values": {"r²SCAN_gap_without_the_coupling_eV": 4.2, "r²SCAN_gap_with_the_coupling_eV": 3.86, "valence_top_at": "near k = (0.17, −0.12, 0.92)", "conduction_bottom_at": "zone-boundary point k = (0, 0, 1.5)", "valence_spin_splitting_meV": 0, "valence_spin_splitting_coefficient_α_eV_Å": 0, "conduction_spin_splitting_meV": 0, "conduction_spin_splitting_coefficient_α_eV_Å": 0}, "structure": {"cell": {"a": 7.707, "c": 18.125}, "sites": [["Tl", "6c", 0, 0, 0.2631], ["Ca", "3a", 0, 0, 0], ["Mg", "3b", 0, 0, 0.5], ["Br", "18f", 0.0169, 0.4344, 0.2494]], "relaxed_in": "r²SCAN+rVV10", "starting_structure": "a calculated one from the Alexandria database"}, "ground_state": {"method": "r²SCAN+rVV10", "program": "dft", "energy_above_hull_meV_per_atom": 38, "magnetic_order": "none"}, "notes_on_the_results": {"notes": ["Without the coupling, neither edge is a threefold level that lies clear of the other bands, so no split-off energy is given.", "The remaining notes are on the crystal's structure and ground state.", "The crystal's relaxation began in space group R3 with 10 atoms in the primitive cell, and ended within 0.03 Å of the higher symmetry of space group R-3."]}, "run_times": {"this_property": ["r²SCAN single point, 2 runs (10 atoms): 6 s (3×3×3 k-mesh) and 27 s (5×5×5 k-mesh) on 4 vCPUs (Intel Xeon).", "r²SCAN single point with band energies, 3 runs (10 atoms, 3×3×3 k-mesh): from 13 s (bands at 15 k-points) to 23 s (bands at 48 k-points) on 4 vCPUs (Intel Xeon), summing to 55 s.", "r²SCAN+SOC single point with band energies (10 atoms, 3×3×3 k-mesh, with a search for the band edges over many further k-points): 9 s on 16 vCPUs (Intel Xeon).", "Together these used 8.3 vCPU-minutes."]}}